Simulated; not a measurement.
{"formula": "Ca3TeS2", "space_group": "Immm", "property": "refractive index and optical absorption", "method": {"name": "r²SCAN+rVV10 by independent particles, moved to HSE06's gap, without excitons, local fields, phonons or spin–orbit coupling", "program": "dft", "known_error": "In our tests on 54 crystals with direct gaps over 1.2 eV, it missed the refractive index measured below the gap by 3% on average, while Abbe numbers were about a quarter too high, and absorption near the edge was often only half the measured."}, "notes": ["If p, d or f levels of Te form a band edge, spin–orbit coupling mixes them, which can shrink the spread between polarisations.", "The onsets share the error of HSE06's gap. In our tests on 150 semiconductors to which it gave 1 to 4 eV, HSE06 missed the measured gap by 0.3 eV on average, and was up to about 1 eV too narrow in ionic ones.", "Coordinates of k are in the reciprocal axes of the conventional cell.", "The remaining notes are on the crystal's structure and ground state.", "The gap in r²SCAN+rVV10 is typically 20 to 30% too narrow, by our tests."], "caution": "Some of these results are doubtful; see the notes after them.", "values": {"refractive_index_at_long_wavelengths": 2.26, "electronic_permittivity": 5.12, "refractive_index_at_589_nm": 2.38, "refractive_index_at_589_nm_by_polarisation": {"along a": 2.4, "along b": 2.37, "along c": 2.38}, "birefringence_at_long_wavelengths": 0.014, "birefringence_at_589_nm": 0.029, "abbe_number": null, "onset_of_direct_absorption_at_1_per_μm_eV": 2.91, "onset_above_band_gap_eV": 0.48, "onset_of_direct_absorption_at_10_per_μm_eV": 3.82, "direct_absorption_at_589_nm_per_μm": 0, "efficiency_of_an_ideal_solar_cell_0.5_μm_thick_by_direct_absorption_percent": 4.2}, "structure": {"cell": {"a": 4.148, "b": 5.966, "c": 12.539}, "sites": [["Ca", "2a", 0, 0, 0], ["Ca", "4i", 0, 0, 0.3163], ["Te", "2d", 0.5, 0, 0.5], ["S", "4j", 0.5, 0, 0.165]], "relaxed_in": "r²SCAN+rVV10", "starting_structure": "a calculated one from the Alexandria database"}, "ground_state": {"method": "r²SCAN+rVV10", "program": "dft", "energy_above_hull_meV_per_atom": 65, "magnetic_order": "none"}, "notes_on_the_results": {"notes": ["Every transition is moved up by 0.50 eV, which makes the least direct gap 2.84 eV, as in HSE06. The band gap in HSE06 is 2.43 eV, and without phonons nothing is absorbed between the two.", "The transition across r²SCAN+rVV10's least direct gap, at the zone-boundary point k = (0, 0, 1), is allowed: its Kane energy 2|p|²/m is 1.13 eV, as a mean over polarisations (3.4 along a, 0.00 along b and 0.00 along c).", "Some polarisation reaches 1 per μm at 2.85 eV, and at 3.72 eV all of them do, a spread of 0.88 eV. By axis, it is first reached at 2.85 eV along a, 3.72 eV along b and 3.54 eV along c.", "Up to 10 eV, the mean ε₂, smoothed by 0.1 eV, has a peak of 8.1 at 6.6 eV.", "The mean index rises by 0.1047 from 656 to 486 nm, for an Abbe number of 13.2, which doesn't count, since with phonons the crystal would absorb some of that light across its indirect gap.", "Sunlight (AM1.5G) offers 7.1 mA/cm² above the band gap of 2.43 eV, of which a film 500 nm thick on a mirror, with no reflection at its front, absorbs 2.2 by direct transitions. With only the radiative loss of a perfect absorber with that gap, a film's efficiency would be 4.2%. With so indirect a gap a real film also absorbs with a phonon's help, as silicon does, and could be far more efficient.", "Spin–orbit coupling, which is left out, narrows the least direct gap by 0.08 eV, and may move the onsets by as much."]}, "run_times": {"this_property": ["HSE06 single point with band energies (6 atoms, 72 k-points, bands at 1 k-point): 10 s on 16 vCPUs (AMD EPYC).", "r²SCAN+rVV10 single point with independent-particle optics (6 atoms, 120 k-points, 60-point k-mesh for the optics, 73 bands, k·p interpolation between the k-points): 37 s on 4 vCPUs (AMD EPYC).", "r²SCAN+rVV10 single point with independent-particle optics (6 atoms, 120 k-points, 1 k-point for the optics, 27 empty bands): 15 s on 4 vCPUs (AMD EPYC).", "Together these used 6.1 vCPU-minutes."]}}